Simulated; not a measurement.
{"formula": "LuFe2", "space_group": "Fd-3m", "property": "surface energy and work function", "of": {"face": "(1 1 1)", "terminations": ["Fe, with Lu at 0.52 Å beneath it as cut", "Lu, with 3 Fe at 1.56 Å beneath it as cut"]}, "method": {"name": "r²SCAN on a slab", "program": "dft", "known_error": "In our r²SCAN tests on four faces of Fe and Ni, work functions were 0.25 to 1.0 eV too low, and Fe's mean surface energy matched measurement; other magnets' are untested."}, "notes": ["The slab was started in the crystal's magnetic order, and no other was tried at the face.", "The surface stress is rough: in our test on one face of a metal, it went from 0.8 to 1.9 N/m with the mesh and the thickness.", "The moments are sizes, for each element's outermost atoms, however deep those lie. Each is within a sphere whose radius is about 0.4 of its atom's shortest bond, so a change in that bond at the face changes the value by that alone.", "The cut breaks 39.9 Lu–Fe (2.99 Å), 13.3 Fe–Fe (2.55 Å) and 13.3 Lu–Lu (3.12 Å) bonds per nm², for the two new faces together.", "The slab's two sides differ, so its energy and stress are their means, and any pair of numbers is in the order of the terminations.", "The slab is bare and stoichiometric. A learned potential (PET-OMat) chose its cut and starting positions, from which r²SCAN relaxed it, with its middle held. A reconstruction may have been missed, and no other thickness was tried.", "The remaining notes are on the crystal's structure and ground state.", "r²SCAN puts the magnetic metals Cr, Fe and Co too low in energy beside many of their compounds, so one that has been made can seem unstable, most of all where that element is among its competing phases.", "r²SCAN can give a metal moments that are too large, or that the real one lacks, and can choose the wrong order."], "values": {"mean_surface_energy_J_per_m2": 1.81, "work_function_eV": [3.39, 2.68], "mean_tensile_surface_stress_averaged_over_directions_N_per_m": 2.0, "outer_atoms_move_out_from_slab_middle_A": [{"Fe": -0.26}, {"Lu": 0.0}], "moment_within_spheres_of_topmost_atoms_μB": [{"Fe": 2.7, "Lu": 0.25}, {"Fe": 2.71, "Lu": 0.31}], "their_moment_within_spheres_in_the_crystal_μB": [{"Fe": 2.51, "Lu": 0.47}, {"Fe": 2.51, "Lu": 0.47}]}, "structure": {"origin_choice": 2, "cell": {"a": 7.214}, "sites": [["Lu", "8a", 0.125, 0.125, 0.125], ["Fe", "16d", 0.5, 0.5, 0.5]], "relaxed_in": "r²SCAN", "starting_structure": "a calculated one from the Materials Project", "slab": {"atoms": 18, "thickness_A": 12.5, "surface_cell": {"a": 5.1, "b": 5.1, "gamma": 120.0}}}, "ground_state": {"method": "r²SCAN", "program": "dft", "energy_above_hull_meV_per_atom": 5, "magnetic_order": "ferromagnetic"}, "notes_on_the_results": {"notes": ["Another cut of this face gives 1.77 J/m²."]}, "run_times": {"this_property": ["The learned potential PET-OMat, first guess at the structure, which DFT may not use (6 atoms): 8 s on 4 vCPUs (AMD EPYC).", "The learned potential PET-OMat, screening and relaxations of candidate slabs, 3 runs (at most 96 atoms): from 58 s (1 face) to 3.5 min (7 faces) on 16 vCPUs (AMD EPYC), summing to 5.5 min.", "r²SCAN relaxation in a fixed cell, 7 runs (spin-polarised, cell with vacuum): from 47 s (18 atoms, 64 k-points, 4 steps) to 7.3 min (60 atoms, 20 k-points, 5 steps) on 16 vCPUs (AMD EPYC), summing to 22 min.", "r²SCAN single point, 11 runs (spin-polarised): from 33 s (18 atoms, 121 k-points, cell with vacuum) to 7.4 min (60 atoms, 48 k-points, cell with vacuum) on 16 vCPUs (AMD EPYC), summing to 34 min.", "r²SCAN single point, 3 runs (6 atoms, spin-polarised): from 2.1 min (1,936 k-points) to 4.0 min (2,288 k-points) on 4 vCPUs (Intel Xeon), summing to 8.2 min.", "Together these used 17 vCPU-hours.", "These runs were for 7 cuts of its faces together."]}}